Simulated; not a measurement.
{"material": "amorphous SiO₂/largely crystalline HfO₂ with an oxide layer of 50% Mo and 50% P", "family": "dipole layers between amorphous silica and largely crystalline hafnia", "design": {"dopant": "Mo", "codopant": "P", "share": 50}, "added_cations_1e14_per_cm2": {"Mo": 3.63, "P": 3.63}, "method": "Learned potentials made this structure. NEP89 quenched the two films, and PET-MAD relaxed them, and then, with every mass set to 25 u, melted the middle of the stack at 5000 K, held it at 3200 K for 4.5 ps, cooled it to 1400 K in 9 ps and then to 100 K, and relaxed it. r²SCAN at 500 eV (PAW, Γ point, dipole correction) then relaxed it for up to 12 steps, towards 0.12 eV/Å. Atoms tagged 0 stayed where the potentials put them, and those tagged 2 moved as one body. The undoped stacks' and crystalline oxides' values were calculated beforehand in the DFT code, with the same PAW files. A threshold shift is the vacuum step of a blank, which is the same stack with a layer of HfO₂, less this stack's. In trials with P alone, no chain of bonds joined the silica to the hafnia in 3 of 16 cells. The shift of such a cell is that of two separate faces with the oxide between them, and not of a bonded gate stack.", "check_against_measurements": "This method missed its check: for six elements, differences between mean shifts were 0.32 V off, where 0.25 was allowed and predicting no change gives 0.44. That supports a large change's direction, and not its size. The other quantities are unchecked. No measured shift was compared for Mo. No measured shift was compared for P.", "limits": "There is no silicon channel, gate metal or fixed charge, and the layer was put at the interface by hand. The potentials have no explicit long-range electrostatics. PET-MAD's energies favour large dipoles more than r²SCAN's do, so it probably exaggerates differences between layers. The slab's free faces can set its gap. The melt's height is fixed by an assumed volume for each oxide, which the added thickness mostly repeats.", "note": "This is one small glass. Its step scatters from glass to glass by 0.6 to 1.2 V, depending on the layer, so only the mean of many is a prediction. A state's shares are as the DFT code divides it among the atoms, and another division would give other shares.", "zero_of_the_shifts": "The blank only adds HfO₂ to HfO₂, which should shift nothing, yet its vacuum step lies 0.26 ± 0.05 V from that of the stack with no layer, for an unknown cause. So the zero of these shifts is unsure by about that much, and those from the blank were mostly more negative than the measured ones.", "threshold_shift_of_all_cells_V": {"mean": -0.335, "standard_error": 0.084, "cells": 124, "mean_from_the_stack_with_no_layer": -0.061}, "r2SCAN": {"vacuum_step_hafnia_less_silica_eV": -1.92, "slab_gap_eV": 2.048, "highest_filled_state_shares": {"O": 0.94, "Si": 0.0, "Hf": 0.04, "P": 0.0, "Mo": 0.02}, "lowest_empty_state_shares": {"O": 0.37, "Si": 0.01, "Hf": 0.02, "P": 0.0, "Mo": 0.6}, "threshold_shift_V": -0.083, "largest_force_left_eV_per_angstrom": 0.982, "dopants": {"Mo": {"effective_coordination_number": 4.33, "oxygen_bond_angstrom": 1.813, "share_of_its_oxygens_on_Si": 0.16, "share_of_its_oxygens_on_Hf": 0.37}, "P": {"effective_coordination_number": 3.97, "oxygen_bond_angstrom": 1.54, "share_of_its_oxygens_on_Si": 0.0, "share_of_its_oxygens_on_Hf": 0.69}}, "Si_O_Si_bridges": 46, "oxygens_on_one_Si": 4, "O_O_bonds": 0}, "structure_from_the_learned_potentials": {"cell_angstrom": [10.5, 10.5, 31.0], "elements": "O O Si O Si Si Si O O O O Si O O O O O O O Si O Si O Si O Si Si O O Si O Si O O O O O Si O O Si O Si Si O O Si O O O O Si Si O O O Si O Si O O O O O O O O Si O Si Si O Hf O O Hf O Hf O O Hf O Hf O O O O O Hf Hf O O Hf O O O O Hf O O Hf O O O O O O O Hf Hf O O O O Hf O Hf O Hf Hf O O Hf Hf Hf O O Hf O O Hf O Hf O O O O Hf O Hf O O O O O O P Mo O O O Mo O O O Mo O O O O O O O O O P O P O Mo P O O O", "tags": "011100011011011010010101011011011011110001000101111110110001100010011101221111111222212112211211212112111122122121222221122211212222211122112121111111111111111111111111111111", "positions_angstrom": [[1.367, 3.552, 9.064], [1.26, 4.782, 11.395], [6.811, 4.968, 9.569], [4.45, 4.292, 12.166], [2.68, 0.043, 7.269], [1.785, 3.06, 7.568], [7.221, 2.867, 5.953], [4.316, 9.602, 12.728], [8.868, 8.88, 10.936], [1.906, 1.447, 7.501], [6.459, 9.998, 11.379], [3.829, 8.114, 12.348], [5.672, 4.278, 8.656], [1.403, 7.361, 15.704], [4.838, 6.876, 12.706], [3.459, 10.0, 8.615], [4.16, 0.671, 15.242], [0.466, 3.497, 6.643], [2.461, 7.602, 8.595], [2.741, 1.336, 14.712], [6.526, 1.433, 5.552], [1.173, 7.552, 14.103], [8.234, 2.994, 7.305], [7.813, 10.044, 10.517], [9.153, 5.465, 6.575], [5.493, 5.535, 12.088], [9.41, 1.742, 11.925], [6.089, 9.77, 6.786], [8.554, 0.95, 10.797], [5.505, 0.141, 12.49], [8.081, 5.749, 8.893], [10.482, 8.751, 10.79], [0.145, 2.411, 11.133], [5.876, 3.805, 6.166], [1.964, 0.312, 13.75], [0.35, 7.204, 11.044], [5.954, 5.935, 10.572], [1.376, 3.34, 10.669], [10.291, 7.312, 7.888], [7.688, 7.738, 7.363], [4.943, 3.433, 7.476], [9.886, 0.796, 13.155], [8.811, 6.591, 7.696], [9.366, 3.856, 6.423], [3.839, 0.305, 6.121], [3.684, 8.202, 10.734], [5.399, 0.698, 6.518], [2.75, 2.631, 11.143], [9.213, 5.304, 11.83], [6.828, 4.994, 12.856], [2.467, 7.8, 13.16], [0.201, 5.869, 11.946], [8.011, 4.26, 12.022], [5.242, 8.067, 8.576], [7.463, 3.85, 10.542], [3.177, 2.619, 13.8], [3.756, 8.474, 9.147], [8.5, 3.417, 5.033], [6.584, 8.789, 7.953], [4.962, 1.626, 12.126], [0.47, 6.228, 13.503], [1.533, 9.385, 6.972], [3.312, 3.668, 7.266], [7.314, 9.8, 9.002], [6.371, 0.236, 13.87], [0.505, 9.265, 9.365], [5.182, 1.82, 7.708], [0.578, 10.209, 13.228], [8.529, 2.88, 12.663], [3.848, 2.802, 12.319], [1.046, 8.33, 8.151], [0.829, 9.757, 11.707], [8.426, 9.657, 24.432], [4.928, 0.592, 25.96], [8.397, 4.36, 22.39], [4.023, 6.596, 19.226], [10.351, 6.349, 17.77], [5.773, 1.592, 21.838], [9.414, 3.397, 19.99], [5.404, 10.096, 22.14], [10.081, 3.183, 21.82], [10.173, 5.525, 24.151], [1.421, 4.406, 24.436], [3.176, 0.269, 24.148], [3.174, 5.516, 24.142], [6.975, 4.183, 20.002], [10.176, 0.274, 24.14], [7.4, 9.113, 19.832], [3.194, 3.664, 21.608], [6.675, 6.992, 25.533], [1.423, 0.591, 25.961], [1.378, 0.345, 19.152], [0.635, 1.069, 17.433], [1.421, 3.033, 25.911], [5.803, 1.888, 19.778], [1.561, 9.332, 22.224], [4.92, 3.034, 25.914], [7.937, 2.159, 19.558], [3.173, 2.99, 23.954], [5.455, 6.979, 22.099], [6.712, 8.561, 21.71], [8.422, 5.845, 25.967], [3.381, 5.64, 20.981], [1.329, 4.128, 22.259], [1.025, 6.808, 21.809], [0.374, 2.901, 18.049], [10.174, 8.248, 23.954], [6.674, 8.246, 23.95], [6.751, 5.427, 21.718], [10.175, 6.995, 25.539], [4.925, 5.843, 25.956], [3.614, 1.604, 21.525], [10.176, 2.998, 23.953], [8.172, 6.926, 21.636], [3.175, 6.99, 25.529], [3.175, 8.242, 23.946], [10.176, 1.741, 25.534], [6.676, 0.273, 24.143], [6.676, 1.739, 25.538], [2.002, 0.366, 20.956], [9.92, 9.023, 20.219], [8.426, 0.591, 25.96], [1.424, 9.656, 24.432], [3.175, 1.739, 25.539], [9.934, 7.958, 21.89], [5.143, 3.936, 22.235], [8.424, 8.286, 25.906], [2.88, 7.384, 21.986], [4.924, 8.284, 25.904], [8.427, 3.033, 25.908], [4.924, 4.402, 24.436], [6.676, 5.521, 24.144], [8.425, 4.408, 24.438], [0.41, 9.65, 16.681], [9.088, 8.546, 17.985], [8.11, 2.795, 17.564], [1.427, 8.285, 25.905], [4.926, 9.656, 24.432], [7.723, 1.697, 21.496], [9.867, 4.451, 17.48], [1.427, 5.844, 25.962], [8.416, 9.387, 22.409], [6.67, 2.994, 23.957], [0.638, 1.543, 21.595], [3.329, 3.404, 17.038], [8.882, 0.419, 18.929], [6.666, 5.17, 18.81], [4.389, 2.446, 18.344], [7.908, 5.408, 18.02], [3.542, 8.184, 20.35], [5.62, 2.089, 16.992], [4.811, 6.954, 15.904], [7.335, 2.151, 15.197], [4.768, 7.532, 17.623], [9.2, 3.786, 15.67], [0.56, 7.975, 17.285], [6.493, 10.064, 16.55], [5.378, 4.735, 18.122], [6.37, 6.504, 15.449], [3.474, 3.344, 19.656], [1.812, 8.105, 18.404], [1.22, 4.621, 16.308], [3.68, 0.938, 18.332], [4.366, 8.326, 15.025], [6.153, 6.367, 19.728], [8.79, 9.381, 19.209], [9.47, 1.274, 16.139], [2.63, 4.772, 16.782], [0.18, 8.843, 13.999], [5.957, 0.816, 15.593], [8.544, 2.462, 16.089], [3.529, 5.489, 15.716], [2.701, 5.58, 18.092], [1.868, 1.562, 16.004]]}, "structure_after_r2SCAN": {"cell_angstrom": [10.5, 10.5, 31.0], "elements": "O O Si O Si Si Si O O O O Si O O O O O O O Si O Si O Si O Si Si O O Si O Si O O O O O Si O O Si O Si Si O O Si O O O O Si Si O O O Si O Si O O O O O O O O Si O Si Si O Hf O O Hf O Hf O O Hf O Hf O O O O O Hf Hf O O Hf O O O O Hf O O Hf O O O O O O O Hf Hf O O O O Hf O Hf O Hf Hf O O Hf Hf Hf O O Hf O O Hf O Hf O O O O Hf O Hf O O O O O O P Mo O O O Mo O O O Mo O O O O O O O O O P O P O Mo P O O O", "tags": "011100011011011010010101011011011011110001000101111110110001100010011101221111111222212112211211212112111122122121222221122211212222211122112121111111111111111111111111111111", "positions_angstrom": [[1.367, 3.552, 9.064], [1.222, 4.871, 11.392], [6.809, 4.984, 9.567], [4.416, 4.392, 12.088], [2.68, 0.043, 7.269], [1.785, 3.06, 7.568], [7.221, 2.867, 5.953], [4.374, 9.713, 12.773], [8.9, 8.987, 10.968], [1.906, 1.447, 7.501], [6.466, 10.058, 11.381], [3.898, 8.231, 12.356], [5.672, 4.278, 8.656], [1.609, 7.521, 15.746], [4.889, 6.974, 12.667], [3.459, 10.0, 8.615], [4.253, 0.764, 15.301], [0.466, 3.497, 6.643], [2.461, 7.602, 8.595], [2.856, 1.502, 14.795], [6.526, 1.433, 5.552], [1.284, 7.695, 14.15], [8.234, 2.994, 7.305], [7.815, 10.107, 10.511], [9.153, 5.465, 6.575], [5.483, 5.61, 12.048], [9.37, 1.817, 11.947], [6.089, 9.77, 6.786], [8.526, 1.031, 10.802], [5.531, 0.282, 12.461], [8.081, 5.749, 8.893], [10.513, 8.846, 10.834], [0.081, 2.52, 11.151], [5.876, 3.805, 6.166], [1.955, 0.513, 13.881], [0.351, 7.301, 11.146], [5.957, 5.983, 10.534], [1.331, 3.415, 10.681], [10.291, 7.312, 7.888], [7.688, 7.738, 7.363], [4.943, 3.433, 7.476], [9.884, 0.87, 13.165], [8.811, 6.591, 7.696], [9.366, 3.856, 6.423], [3.839, 0.305, 6.121], [3.688, 8.297, 10.746], [5.399, 0.698, 6.518], [2.68, 2.696, 11.196], [9.216, 5.398, 11.997], [6.784, 5.054, 12.856], [2.56, 7.94, 13.209], [0.214, 5.961, 12.035], [8.009, 4.338, 12.074], [5.242, 8.067, 8.576], [7.499, 3.926, 10.579], [3.318, 2.724, 13.817], [3.756, 8.474, 9.147], [8.5, 3.417, 5.033], [6.584, 8.789, 7.953], [4.95, 1.722, 11.995], [0.573, 6.347, 13.585], [1.533, 9.385, 6.972], [3.312, 3.668, 7.266], [7.314, 9.8, 9.002], [6.402, 0.539, 13.81], [0.505, 9.265, 9.365], [5.182, 1.82, 7.708], [0.627, 10.345, 13.277], [8.485, 2.94, 12.712], [3.853, 2.892, 12.287], [1.046, 8.33, 8.151], [0.874, 9.852, 11.755], [9.229, 10.125, 24.714], [5.731, 1.061, 26.242], [9.188, 4.785, 22.658], [4.471, 7.118, 19.364], [10.96, 6.654, 18.033], [6.507, 2.009, 22.188], [10.23, 3.542, 20.41], [6.137, 10.489, 22.474], [10.989, 3.593, 22.153], [10.976, 5.993, 24.433], [2.224, 4.874, 24.718], [3.979, 0.737, 24.43], [3.977, 5.985, 24.424], [7.874, 4.508, 20.25], [10.979, 0.742, 24.422], [8.165, 9.445, 20.079], [3.994, 4.165, 21.853], [7.479, 7.461, 25.815], [2.227, 1.059, 26.243], [1.924, 0.879, 19.358], [0.991, 1.382, 17.67], [2.224, 3.501, 26.192], [6.527, 2.328, 20.102], [2.43, 9.842, 22.448], [5.724, 3.503, 26.196], [8.737, 2.465, 19.849], [3.976, 3.459, 24.236], [6.296, 7.435, 22.232], [7.502, 9.017, 22.005], [9.226, 6.313, 26.249], [4.092, 6.182, 21.17], [2.159, 4.65, 22.558], [1.828, 7.302, 22.163], [0.406, 3.258, 18.126], [10.977, 8.716, 24.236], [7.478, 8.714, 24.232], [7.555, 5.821, 21.885], [10.978, 7.463, 25.821], [5.728, 6.312, 26.238], [4.45, 2.108, 21.889], [10.979, 3.466, 24.235], [8.952, 7.358, 21.884], [3.979, 7.458, 25.811], [3.978, 8.71, 24.227], [10.979, 2.209, 25.816], [7.48, 0.742, 24.425], [7.479, 2.207, 25.82], [2.896, 0.82, 21.05], [10.693, 9.27, 20.387], [9.229, 1.06, 26.242], [2.228, 10.124, 24.714], [3.978, 2.208, 25.82], [10.694, 8.38, 22.167], [5.938, 4.467, 22.501], [9.227, 8.755, 26.188], [3.647, 7.952, 22.224], [5.727, 8.753, 26.186], [9.23, 3.501, 26.19], [5.727, 4.87, 24.717], [7.479, 5.989, 24.426], [9.228, 4.876, 24.72], [1.176, 9.935, 16.969], [9.778, 8.851, 18.169], [8.211, 2.674, 17.847], [2.23, 8.753, 26.187], [5.729, 10.124, 24.714], [8.396, 1.88, 21.724], [10.413, 4.852, 17.262], [2.23, 6.312, 26.244], [9.251, 9.823, 22.68], [7.473, 3.463, 24.239], [1.656, 2.038, 21.896], [3.767, 3.464, 17.441], [9.671, 0.698, 19.138], [7.296, 5.264, 18.987], [5.09, 2.688, 18.792], [8.477, 5.55, 18.086], [4.169, 8.744, 20.512], [5.71, 1.857, 17.25], [5.398, 7.01, 15.972], [7.554, 2.106, 15.494], [5.492, 7.574, 17.696], [9.305, 3.825, 15.895], [1.208, 8.216, 17.451], [6.64, 9.976, 16.346], [6.177, 4.463, 18.349], [6.939, 6.682, 15.359], [4.107, 3.765, 19.939], [2.664, 8.208, 18.382], [1.863, 4.836, 16.516], [4.326, 1.253, 19.417], [4.708, 8.271, 15.079], [6.657, 6.454, 19.794], [9.544, 9.668, 19.423], [9.776, 1.373, 16.394], [3.274, 4.87, 17.078], [0.286, 8.981, 14.098], [6.084, 0.871, 15.628], [8.745, 2.48, 16.422], [4.229, 5.453, 15.977], [3.374, 5.765, 18.318], [2.086, 1.911, 16.118]]}, "run_times": ["melt and quench of 2 cells with the learned potential PET-MAD, 64 runs (174 atoms): 2,265 to 5,448 s each on 4 vCPUs (AMD EPYC, Intel Xeon).", "r²SCAN relaxation, 127 runs (174 atoms): 117 to 1,138 s each on 16 vCPUs (AMD EPYC, Intel Xeon).", "HSE06 single point, 4 runs (174 atoms): 547 to 857 s each on 16 vCPUs (AMD EPYC)."]}